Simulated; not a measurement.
{"formula": "Y4Mg3", "space_group": "I4/mmm", "property": "optical response and colour of a metal", "method": {"name": "r²SCAN", "program": "dft", "known_error": "In our tests on 21 metals, its reflectance near 633 nm missed the measured one by 4 percentage points in the median, but by 19 to 28 in copper, TiN and AuAl₂, and in an earlier test by 38 in VN."}, "notes": ["The spectrum is that of independent particles, without local fields or spin–orbit coupling. The free electrons' damping isn't calculated, but taken as 0.1 eV. The transitions between bands are smeared by 0.1 eV, and their lifetimes, which would smooth peaks and dips, are left out.", "A reflectance is a flat surface's at normal incidence, and the colour is that of its mirror reflection in daylight. They and ε are means over polarisations. The film is free-standing and has that mean ε, and the sunlight is AM1.5G. The sphere is far smaller than the wavelength, and a value for a range is a mean over photon energy. The dip is the lowest clear local minimum from 390 to 750 nm, and its place is only rough.", "These are the figures of the magnetic order that is given, and can change much with that order. The plasma energy and colour can be far off if the moments are false.", "The lowest plasmon is taken as the first energy at which ε₁ rises through zero with an ε₂ under 2, or under 5 if that zero is sharp. The strongest peak of energy loss can lie far higher. Over 8 eV ε₁ often grazes zero, so the plasmon can be many eV wide, and another zero could have counted. Its energy hasn't been tested against measurement.", "The remaining notes are on the crystal's structure and ground state.", "r²SCAN can give a metal moments that are too large, or that the real one lacks, and can choose the wrong order."], "caution": "The crystal's structure or ground state is in some doubt; see the notes after the results.", "structure": {"cell": {"a": 3.615, "c": 31.073}, "sites": [["Y", "4e", 0, 0, 0.1493], ["Y", "4e", 0, 0, 0.4306], ["Mg", "2a", 0, 0, 0], ["Mg", "4e", 0, 0, 0.2778]], "relaxed_in": "r²SCAN", "starting_structure": "a calculated one from the Alexandria database"}, "values": {"unscreened_plasma_energy_of_free_electrons_eV": 2.72, "least_unscreened_plasma_energy_over_polarisations_eV": 2.02, "polarisation_of_plasmon_and_onset": "across c", "lowest_plasmon_eV": 11.5, "interband_onset_eV": null, "reflectance_percent": {"450 nm": 62, "550 nm": 59, "633 nm": 54, "650 nm": 54}, "permittivity_at_633_nm": {"ε1": -1.5, "ε2": 17}, "dip_in_reflectance": {"wavelength_nm": 630, "reflectance_percent": 54}, "interband_ε2": {"0.5 eV": 62, "0.75 eV": 46, "1 eV": 33, "1.25 eV": 28, "1.5 eV": 22, "2 eV": 17, "3 eV": 6.8, "5 eV": 3.3}, "plasmonic_quality_−ε1/ε2_at_633_nm": 0.09, "colour_CIELAB": {"L*": 81, "a*": -4, "b*": -3, "C*": 4}, "sunlight_absorbed_by_an_opaque_piece_percent": 40, "daylight_through_a_10_nm_film_percent": 24, "width_of_hyperbolic_range_eV": 0.0, "absorption_of_a_small_sphere_in_water_um2_per_um3": {"400 to 700 nm": 22, "700 to 1350 nm": 6.1}, "mean_interband_ε2_from_800_to_2500_nm": 36}, "ground_state": {"method": "r²SCAN", "program": "dft", "energy_above_hull_meV_per_atom": 48, "magnetic_order": "ferromagnetic", "kind_of_order_is_decided_in_this_method": false}, "notes_on_the_results": {"notes": ["The free electrons' plasma energy is 2.72 eV (3.0 across c and 2.0 along c). The plasmon is given for light polarised across c, where the crystal conducts best. That polarisation's ε₁ first rises through zero at 1.83 eV, but with an ε₂ of 16 that is too damped to count as a plasmon. The lowest zero that is sharp, or has little loss, is the plasmon at 11.50 eV.", "Up to 8 eV, the mean ε₂ of the transitions between bands has local peaks of 8.4 at 3.8 eV and 3.3 at 6.2 eV. For light polarised across c, the ε₂ of the transitions between bands is already over 1 at 0.3 eV, the lowest energy that is looked at, so no onset is given. A clear window, in which it stays under 1 just above the plasmon, is looked for only where the plasmon lies under 5 eV.", "At 633 nm, by axis, ε is 0.66 + 18i across c and −5.9 + 15i along c. Depending on the polarisation, it reflects 51% across c and 58% along c, a contrast of 7 points.", "The absorption of a small sphere of it in water has no strong, clear peak between 0.5 and 5 eV, but rises to 161 μm² per μm³ by 5 eV. The sphere's plasmon needs ε₁ near −3.5 and a small ε₂.", "From 3.44 eV to 3.74 eV, ε₁ is negative for one polarisation and positive for another, and that is the widest of several such stretches. But to count as hyperbolic it has to be larger in size than ε₂ in both, and no such range is 0.05 eV wide. Within that stretch it comes nearest at 3.60 eV, where ε is −2.6 + 7.0i across c and 0.94 + 7.4i along c.", "The remaining notes are on the crystal's structure and ground state.", "The magnetic order is undecided, since the lowest states are too close to rank with confidence."]}, "run_times": {"this_property": ["r²SCAN single point with independent-particle optics (7 atoms, 484 k-points, 242-point k-mesh for the optics, 115 bands, k·p interpolation between the k-points, spin-polarised): 2.1 min on 4 vCPUs (AMD EPYC)."]}}